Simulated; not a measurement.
{"formula": "BiSb2", "space_group": "C2/m", "property": "orbital make-up of the electronic states", "method": {"name": "r²SCAN+rVV10, with Löwdin's projections of the states", "program": "our DFT code", "known_error": "In our tests on 61 crystals, our DFT code and VASP agreed within 0.05 eV on a centre and 1 point on a share nine times in ten, but another choice of orbitals often changes a share by 10 to 60% of itself, and typically moves a centre by 0.1 eV, or by 0.3 for an early metal's d and 0.7 for a metal's p."}, "notes": ["Our DFT code projects the states on free atoms' orbitals, made orthogonal by Löwdin's method, and our own script averages over energy, so counts and shares are approximate.", "A shell's centre is the mean energy of the middle 80% of its filled states, over all its element's atoms, and its marks are the means around their 10% and 90% points. Its count includes its share of the bonds, so a formally empty shell has one too.", "Energies are from the Fermi level, and states are counted down to −17 eV. A shell may have gaps between its marks, so its centre is a mean and needn't be a level. Weight in a distant band can pull a mark far out, and the centre too.", "Densities of states are of both spins, and are converged to about 5%, except beside narrow peaks and in dips. Those at the Fermi level are averaged over about 0.1 eV, so beside a steep edge they take in its tail.", "The rest of the states lies in shells that aren't named, such as most elements' outer s, or in no orbital, as between the atoms.", "These states are calculated without spin–orbit coupling, which would split Bi 6p and Sb 5p."], "caution": "The crystal's structure or ground state is in some doubt; see the notes after the results.", "structure": {"cell": {"a": 12.251, "b": 4.275, "c": 8.936, "beta": 118.4}, "sites": [["Bi", "4i", 0.2363, 0, 0.3721], ["Sb", "4i", 0.0326, 0, 0.7343], ["Sb", "4i", 0.3918, 0, 0.019]], "relaxed_in": "r²SCAN+rVV10", "starting_structure": "a calculated one from the Open Quantum Materials Database"}, "values": {"filled_shells": {"Bi 6s": {"electrons_per_atom": 1.9, "centre_eV": -10.99, "lower_mark_eV": -12.9, "upper_mark_eV": -6.5}, "Bi 6p": {"electrons_per_atom": 3.1, "centre_eV": -2.76, "lower_mark_eV": -7.3, "upper_mark_eV": -1.1}, "Sb 5s": {"electrons_per_atom": 1.8, "centre_eV": -9.33, "lower_mark_eV": -11.9, "upper_mark_eV": -4.5}, "Sb 5p": {"electrons_per_atom": 3.2, "centre_eV": -3.1, "lower_mark_eV": -7.6, "upper_mark_eV": -1.2}}, "states_at_the_fermi_level_per_eV_per_atom": 0.016, "mean_states_per_eV_per_atom_in_ranges_from_the_fermi_level": {"−1.5 to 0 eV": 0.37, "−0.3 to 0 eV": 0.04, "0 to 0.3 eV": 0.11, "0 to 1.5 eV": 0.47}, "shares_at_the_fermi_level_percent": {"Sb 5p": 61, "Bi 6p": 22, "Sb 5s": 11, "Bi 6s": 3, "the rest": 3}, "states_at_the_fermi_level_per_eV_per_atom_of_its_element": {"Bi 6s": 0.001, "Bi 6p": 0.011, "Sb 5s": 0.003, "Sb 5p": 0.014}}, "ground_state": {"method": "r²SCAN+rVV10", "program": "our DFT code", "energy_above_hull_meV_per_atom": 57, "magnetic_order": "none"}, "notes_on_the_results": {"notes": ["Within 1.5 eV of the Fermi level the density of states, per eV and atom and averaged over about 0.1 eV, is highest (0.84) at the lower end of that range. Within 1.5 eV of the Fermi level it is lowest (0.016) at the Fermi level.", "The remaining notes are on the crystal's structure and ground state.", "Another structure of this formula, one built by analogy with a form of Y₃Bi₂Sb, in space group Cm, lies 49 meV per atom below the crystal.", "The ground state's bands, in r²SCAN+rVV10, touch or overlap only slightly, and that functional can close a real gap.", "Spin–orbit coupling takes the ground state's density of states at the Fermi level from 0.02 to 0.05 per eV per atom."]}, "run_times": {"this_property": ["Our DFT code, r²SCAN+rVV10 single point with density of states (6 atoms, 8×8×8 k-mesh, 17×17×17 k-mesh for the density of states): 2.0 min on 16 vCPUs (Intel Xeon)."]}}